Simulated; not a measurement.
{"formula": "Fe2P2O7", "space_group": "P-1", "property": "a calculation that gave no result", "of": {"calculation": "a core-hole calculation", "settings": {"element": "Fe", "functional": "r2scan+u"}}, "method": {"name": "a core-hole calculation in r²SCAN+U, for the crystal as relaxed in r²SCAN+U (U = 2.5 eV on Fe)", "program": "dft"}, "notes": ["The remaining notes are on the crystal's structure and ground state.", "In our tests on oxides, the gap in r²SCAN with a U missed measured ones by 0.5 eV on average, and was about as often too wide as too narrow.", "r²SCAN+U can choose the wrong magnetic order, or give one to a crystal that really has none."], "structure": {"cell": {"a": 4.503, "b": 5.253, "c": 5.525, "alpha": 103.7, "beta": 97.93, "gamma": 99.09}, "sites": [["Fe", "2i", 0.4826, 0.318, 0.6991], ["P", "2i", 0.0914, 0.784, 0.7868], ["O", "1a", 0, 0, 0], ["O", "2i", 0.2126, 0.3812, 0.3698], ["O", "2i", 0.2757, 0.9351, 0.6355], ["O", "2i", 0.2786, 0.6223, 0.9195]], "relaxed_in": "r²SCAN+U (U = 2.5 eV on Fe)", "starting_structure": "a measured one from the Crystallography Open Database"}, "ground_state": {"method": "r²SCAN+U", "program": "dft", "energy_above_hull_meV_per_atom": 0, "magnetic_order": "antiferromagnetic"}, "notes_on_the_results": {"notes": ["The electrons did not reach self-consistency."]}, "run_times": {"this_calculation": ["r²SCAN+U single point (22 atoms, 32 k-points, spin-polarised): 10 s on 16 vCPUs (AMD EPYC).", "PBEsol+U DFPT permittivity and Born charges with their ground state (22 atoms, 40 k-points, spin-polarised): 3.8 min on 16 vCPUs (AMD EPYC).", "pydefect, image-charge correction: 2 s on 4 vCPUs (AMD EPYC).", "r²SCAN+U ΔSCF core-level binding energy from a ground state and a core-hole run, with its SCF unconverged (88 atoms, 8 k-points, spin-polarised): 14 min on 16 vCPUs (AMD EPYC).", "Together these used 4.8 vCPU-hours."]}}